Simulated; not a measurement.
{"formula": "SrF2", "space_group": "Fm-3m", "property": "a first look at the mean thermal expansion and, from orthorhombic up, each axis's", "method": {"name": "quasi-harmonic phonons in a learned potential, starting from the crystal as relaxed in r²SCAN", "program": "the learned potential PET-MAD", "settings": {"potential": "PET-MAD"}, "run_in": "PET-MAD", "by_quantity": ["bulk modulus: PET-MAD, Reuss's bound at 300 K, on a structure that the potential relaxed and DFT didn't", "Grüneisen parameter, linear thermal expansion: PET-MAD, quasi-harmonic to first order, on a structure that the potential relaxed and DFT didn't, at 300 K", "heat capacity: PET-MAD, quasi-harmonic to first order, at constant pressure, on a structure that the potential relaxed and DFT didn't, at 300 K", "mean linear thermal expansion: PET-MAD, quasi-harmonic to first order, on a structure that the potential relaxed and DFT didn't"], "in_general": "The potential, not DFT, relaxes the crystal, whose phonons are calculated with it pulled and pushed. Grüneisen's relation gives the expansion, at the volume of 0 K. A potential's phonons can change erratically with strain. Which axis expands most is often wrong. The potential gives the forces and stresses. Our own scripts relax the crystal and take its compliance and force constants by finite differences, phonopy interpolates those, and the scripts sum over the modes.", "caveats": ["This first-order formula was chosen here over the full quasi-harmonic one because it matched measured expansions better, and this crystal may have been among those compared."]}, "values": {"mean_linear_thermal_expansion_at_300_K_by_a_learned_potential_in_10⁻⁶/K": 17.2, "mean_linear_thermal_expansion_from_300_to_1000_K_by_a_learned_potential_in_10⁻⁶/K": 18.4, "mean_Grüneisen_parameter_at_300_K_by_a_learned_potential": 1.61, "thermal_pressure_coefficient_at_300_K_by_a_learned_potential_in_MPa/K": 3.7, "Reuss_bulk_modulus_at_300_K_by_a_learned_potential_in_GPa": "69.2 (and 73.9 at 0 K without vibrations)", "heat_capacity_at_constant_pressure_at_300_K_by_a_learned_potential_in_J/(K·mol_of_atoms)": 23.2, "thermal_expansion_along_a_at_300_K_by_a_learned_potential_in_10⁻⁶/K": 17.2, "thermal_expansion_along_b_at_300_K_by_a_learned_potential_in_10⁻⁶/K": 17.2, "thermal_expansion_along_c_at_300_K_by_a_learned_potential_in_10⁻⁶/K": 17.2}, "structure": {"cell": {"a": 5.791}, "sites": [["Sr", "4a", 0, 0, 0], ["F", "8c", 0.25, 0.25, 0.25]], "relaxed_in": "r²SCAN", "starting_structure": "a measured one from the Crystallography Open Database"}, "notes_on_the_results": {"notes": ["Thermal expansion, quasi-harmonic to first order, in the learned potential PET-MAD, which learned r²SCAN. The potential itself relaxed the crystal, to 16.21 Å³ per atom, and every value here is for that structure, which DFT didn't relax. The phonons are on a dense mesh, with the crystal pulled and pushed a little. It leaves out electrons, spins, defects, melting and other changes of phase, and any anharmonicity beyond the modes' shift with strain.", "At 300 K the mean linear coefficient is 17.2 × 10⁻⁶/K. The mean coefficient is 9.1 at 100 K, 15.3 at 200 K, 18.0 at 400 K, 18.3 at 500 K, 18.6 at 700 K and 18.8 at 1000 K, and averages 18.4 from 300 to 1000 K. The modes and the stiffness are kept as at 0 K, so a real crystal's coefficient usually rises further when hot.", "At 300 K the coefficient is the mean Grüneisen parameter, 1.61, times the heat capacity, 2.30 J/(K cm³), over three times the bulk modulus, 71.6 GPa by Reuss's bound, all at the volume that zero-point motion gives at 0 K. The first two multiply to the thermal pressure coefficient, by which the pressure rises at fixed volume: 3.70 MPa/K.", "The lowest third of the modes, at 126 cm⁻¹ on average and with 77% of their kinetic energy on Sr, have a Grüneisen parameter of 1.24, and add 4.7 × 10⁻⁶/K to the mean coefficient. For the middle third (216 cm⁻¹, 81% on F) those are 2.15 and 7.7, and for the highest (298 cm⁻¹, 95% on F) 1.44 and 4.8.", "Zero-point motion changes the static crystal's volume by +0.89%, and warming to 300 K by a further +0.98%. That takes the bulk modulus from the static crystal's 73.9 GPa to 69.2. The heat capacity at 300 K is 22.7 J/(K·mol of atoms) at constant volume, and 23.2 at constant pressure."]}, "run_times": {"this_calculation": ["The learned potential PET-MAD, relaxation (3 atoms): 13 s on 4 vCPUs (AMD EPYC).", "The learned potential PET-MAD, relaxation, and quasi-harmonic phonons in supercells (3-atom unit cell): 36 s on 4 vCPUs (AMD EPYC).", "Together these used 3.3 vCPU-minutes."]}}